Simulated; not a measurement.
{"material": "amorphous Al₂O₃ on AlGaAs₂", "family": "amorphous insulators on silicon, germanium and other cubic channels", "design": {"channel": "AlGaAs2", "host": "Al", "guest": null, "share": 0.3, "nitrogen": 0}, "what": "band alignment of amorphous Al₂O₃ and AlGaAs₂(001), as the mean of 10 stacks", "method": "A stack is periodic, with two abrupt interfaces on AlGaAs₂(001), and has no native oxide, interlayer or hydrogen. No fixed charge is added. Both of the channel's faces end in Al and Ga. The insulator has just enough extra anions to take the electrons of the faces' cut bonds. The channel is an unstrained, ordered cell of eight atoms, and not a random alloy. The insulator was melted and quenched between the faces by the learned potential PET-MAD, with every mass set to 25 u, under restraints that keep the channel whole, its back bonds free of anions, the anions apart and the film unpolarised. Then r²SCAN relaxed it for up to about eight steps at one k-point, with the channel's inner planes held, and lined up the two sides by the potentials at their atoms. The insulator's edges are medians over 6 cells of the glass alone, which PET-MAD quenched and r²SCAN relaxed. They are from PBE0 with 1/ε∞ of exact exchange, in one snapshot of PET-MAD's zero-point and 300 K vibrations. The channel's edges are HSE06's at r²SCAN's lattice, with the valence edge raised as spin–orbit coupling raises r²SCAN's. The code is our DFT code, but for the channel's lattice and spin–orbit shift and the glass's ε∞, which are VASP's. VASP is version 6.6.1, in our patched build r9 for the channel, and our patched build r10 for the permittivity. Stacks and cells of the glass are tested by their structures, with limits of our own, and those that fail are left out of the means. A stack fails if no chain of bonds leads through its insulator, if it holds a molecule of N₂, or if it partly crystallised. A cell of the glass fails for either of the last two reasons, and also counts as partly crystallised if neighbouring cations' bond-order vectors q₆ overlap by over 0.5 on average. One with a bond between two anions is also run in r²SCAN on 2×2×2 k-points, and fails unless it has a gap of at least 0.5 eV there. Any that fail several tests are counted under only one. The method's own check against measurements was made without these tests. PET-MAD gives forces in two ways, as the gradient of its energy and by a quicker direct prediction, which needn't agree with it. The glass alone was quenched with the gradient. The stacks, and the glasses in the method's own check against measurements, were quenched with the direct forces. On average, the middles of the stacks' films are 90% as dense as the glass. The optical permittivity is from r²SCAN in VASP.", "check_against_measurements": {"summary": "This method failed its check, against internal photoemission from one group on 12 channels and photoemission from seven groups on silicon. Between channels, a change in the insulator's conduction edge over the channel's valence edge was 0.68 eV off (root mean square), where 0.5 was allowed and predicting no change gives 0.70. A change of insulator was 0.69 eV off for electrons, against 0.64, and 0.87 for holes, against 0.92. Without silica, both were about twice as far off as predicting no change. Against internal photoemission, the conduction edges of insulators other than silica lay 0.5 eV too low on silicon, on average, and 0.5 eV too high on germanium. Barriers for holes were 0.7 eV too high on average, and Al₂O₃'s and HfO₂'s on silicon 0.9 to 2.3 eV too high. Nine of the alloy channels weren't compared, SiGe among them. The channel's gap, which the barrier for electrons subtracts, is unchecked, as are the density, the permittivity and the bonds.", "properties": {}}, "caveats": ["The potential feels no long-range field, and it sets where the ions near the interface end up, and so the interface's dipole. Melting eight pairs again in r²SCAN moved their mean barriers by up to 0.7 eV, and the standard errors leave that out.", "A stack has a gap if r²SCAN gives it over 0.3 eV at its one k-point. The others are averaged in, and the mean is unsound if they are the majority.", "By our own rule, a cell is partly crystallised if its cations' strongest Bragg peak is over half a perfect crystal's. Glassy ones have 0.15 to 0.4 of it, and some lie between.", "The hybrid's gaps of these glasses can miss those of real films by about 2 eV either way. Silica's is 9.9 eV against a measured 8.9 (Afanas'ev and Stesmans, 2000)."], "percent_of_stacks_with_a_gap": 100.0, "channel_gap_ev": 1.736, "values": {"electron_barrier_ev": 1.412, "hole_barrier_ev": 3.87, "insulator_gap_ev": 7.017, "density_g_cm3": 3.015, "optical_permittivity": 2.713}, "standard_errors_of_sampling": {"electron_barrier_ev": 0.102, "hole_barrier_ev": 0.129, "insulator_gap_ev": 0.082, "density_g_cm3": 0.067, "optical_permittivity": 0.039}, "standard_deviation_between_stacks_ev": 0.321, "with_the_glass_edges_from": {"r2scan": {"electron_barrier_ev": 0.618, "hole_barrier_ev": 1.97}, "hse06": {"electron_barrier_ev": 0.829, "hole_barrier_ev": 2.826}, "dielectric_dependent_pbe0_at_rest": {"electron_barrier_ev": 1.559, "hole_barrier_ev": 4.06}}, "tests_of_the_structures": {"stacks": {"calculated": 10, "passed": 10}, "cells_of_the_glass": {"calculated": 6, "passed": 6}}, "definitions": "The barrier for holes is the channel's valence edge less the insulator's, and that for electrons is the insulator's conduction edge less the channel's. By our own rule, the glass's valence edge passes over one filled level for every 20 anions, which in oxides usually puts it 0.2 to 0.7 eV under the highest, and with nitrogen can put it further. Its conduction edge passes over up to as many empty levels that are spread over fewer than ten atoms.", "run_times": ["r²SCAN and HSE06 on the channel's crystal in our DFT code (8 atoms): 41 s on 16 vCPUs (AMD EPYC).", "melt and quench of the insulator on the channel with PET-MAD, 10 runs (255 atoms): 1,080 to 1,514 s each on 16 vCPUs (AMD EPYC).", "r²SCAN relaxation of the stack in our DFT code, 10 runs (255 atoms): 149 to 390 s each on 16 vCPUs (AMD EPYC, Intel Xeon).", "melt, quench and vibrations of the glass with PET-MAD, on its energy's gradient, 6 runs (125 atoms): 4,815 to 4,886 s each on 4 vCPUs (AMD EPYC).", "r²SCAN relaxation of the glass in our DFT code, 6 runs (125 atoms): 53 to 286 s each on 16 vCPUs (AMD EPYC).", "levels of the glass in our DFT code, once with HSE06 and twice with dielectric-dependent PBE0, 6 runs (125 atoms): 140 to 307 s each on 16 vCPUs (AMD EPYC, Intel Xeon)."]}